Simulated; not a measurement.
{"formula": "Er3Ru2Ge3", "space_group": "Cmcm", "property": "plasma frequency and Fermi velocity", "method": {"name": "r²SCAN", "program": "Our DFT code and BoltzTraP2 26.3.1", "known_error": "In our tests on 28 metals, its plasma frequencies missed the measured ones by 13% in the median and were mostly too high, most of all in the magnets Fe and FeSn, at 1.7 and 2.6 times the measured."}, "notes": ["BoltzTraP2 interpolated the bands from 303 irreducible k-points. The sums over the Fermi surface are at 300 K, without spin–orbit coupling. The plasma frequency is Drude's, unscreened. All electrons are taken to have one mean free path λ, which isn't calculated. Correlations that make electrons heavier are left out.", "The remaining notes are on the crystal's structure and ground state.", "Er is calculated as trivalent, with its 4f electrons held in the core, so their moment and levels are left out. Its PAW file is pslibrary's, regenerated with an added f projector that was set by agreement with VASP."], "values": {"plasma_frequency_eV": 2.21, "rms_fermi_velocity_1e5_m_per_s": 3.13, "resistivity_times_mean_free_path_1e-16_ohm_m2": 33.5, "lowest_plasma_frequency_eV": 1.75, "highest_plasma_frequency_eV": 2.84, "resistivity_times_mean_free_path_along_best_axis_1e-16_ohm_m2": 21.8, "resistivity_times_mean_free_path_along_worst_axis_1e-16_ohm_m2": 50.0}, "structure": {"cell": {"a": 4.221, "b": 10.698, "c": 13.786}, "sites": [["Er", "4c", 0, 0.1472, 0.25], ["Er", "8f", 0, 0.4211, 0.1125], ["Ru", "8f", 0, 0.2869, 0.5824], ["Ge", "4c", 0, 0.8372, 0.25], ["Ge", "8f", 0, 0.1157, 0.0407]], "relaxed_in": "r²SCAN", "starting_structure": "a calculated one from the Materials Project"}, "ground_state": {"method": "r²SCAN", "program": "our DFT code", "energy_above_hull_meV_per_atom": 0, "magnetic_order_without_4f_moments": "none"}, "notes_on_the_results": {"notes": ["The plasma frequency is 2.84 eV along a, 1.89 along b and 1.75 along c, with a root mean square of 2.21.", "The resistivity times λ is 21.8 × 10⁻¹⁶ Ω m² along a, 42.5 along b and 50.0 along c, with a harmonic mean of 33.5."]}, "run_times": {"this_property": ["Our DFT code, r²SCAN single point with band energies, 5 runs (16 atoms, 180 k-points): from 35 s (bands at 303 k-points) to 83 s (bands at 320 k-points) on 16 vCPUs, summing to 4.3 min.", "BoltzTraP2, band interpolation and Boltzmann transport, 3 runs (16 atoms, 8 bands): from 3 s (60 irreducible k-points) to 3 s (303 irreducible k-points) on 4 vCPUs (AMD EPYC), summing to 9 s.", "Together these used 69 vCPU-minutes."]}}